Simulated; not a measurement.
{"formula": "Rb2MoO2F4", "space_group": "Ama2", "property": "point defect", "of": {"defect": "F vacancy", "site": ["F", "8c", 0.0694, 0.378, 0.7449]}, "method": {"name": "HSE06 supercell at one k-point, with the atoms held where r²SCAN left them after a search in PBEsol, and corrected for its size", "program": "VASP 6.6.1, with our DFT code for the band gap and the permittivities, and pydefect 0.10.1 for the correction", "known_error": "Seven anion vacancies' levels were 0.5 eV from measured ones on average."}, "notes": ["In such a compound of Mo, HSE06's gap may be too wide as well as too narrow, and the levels' depths err with it.", "The remaining notes are on the crystal's structure and ground state.", "In a wide-gap oxide of Ti, V, Nb, Ta, Mo or W, the gap in r²SCAN is typically 0 to 15% below the measured edge of absorption, by our tests."], "caution": "Some of these results are doubtful; see the notes after them.", "values": {"host_band_gap_eV": 5.11, "stable_charges": [1, 0], "transition_levels": [{"charges": "+1/0", "above_valence_band_eV": 4.22, "below_conduction_band_eV": 0.89}]}, "structure": {"cell": {"a": 7.06, "b": 14.106, "c": 6.044}, "sites": [["Rb", "4b", 0.25, 0.0475, 0], ["Rb", "4b", 0.25, 0.2282, 0.4877], ["Mo", "4b", 0.25, 0.385, 0.0106], ["O", "8c", 0.0619, 0.3839, 0.1918], ["F", "4b", 0.25, 0.018, 0.458], ["F", "4b", 0.25, 0.2475, 0.974], ["F", "8c", 0.0694, 0.378, 0.7449]], "relaxed_in": "r²SCAN", "starting_structure": "a calculated one from the Materials Project"}, "ground_state": {"method": "r²SCAN", "program": "our DFT code", "energy_above_hull_meV_per_atom": 0, "magnetic_order": "none"}, "notes_on_the_results": {"notes": ["Charges from +1 to −1 were calculated, in a supercell of 72 atoms whose images lie 10.4 Å apart. There, at one mean-value k-point, away from Γ, VASP relaxed six defect structures with PBEsol, and then, with r²SCAN, the best at each charge that the defect held. A relaxation stops, often at its first step in the second functional, once it is predicted to gain under 4 meV more in the first or 8 meV in the second, and that gain is counted. One that runs out of steps may have up to 50 meV left. The size correction (after Kumagai and Oba) uses a static permittivity of 6.1 to 7.8 by axis. Of three sites it is on the one that is lowest at a charge of +1, by 0.01 and 0.03 eV in PBEsol. Its other charges were started only there, and on another site its levels may differ.", "VASP then ran HSE06 on two of the defect's structures and on the perfect cell, with the atoms held. Those are the states that were stable in r²SCAN or might become so, and the hybrid hasn't tested any other charge. The valence-band top is the perfect cell's highest level, moved by r²SCAN's step from its k-point to the true top, and the gap of 5.1 eV is HSE06's by our DFT code.", "As the Fermi level rises through the gap, the defect's charge goes from +1 to 0. (+1/0) lies 4.22 eV above the valence-band top and 0.89 eV below the conduction-band bottom. No negative state was found to be stable in the gap.", "Counting from the valence-band top, the study from r²SCAN's energies, in the same gap, has (+1/0) at 4.17 eV.", "At a charge of +1, its nearest Mo (at first 2.05 Å away) moves about 0.15 Å outwards. At a charge of 0, with one unpaired electron and 85% of the atoms' spin on one Mo, its nearest Mo (at first 2.05 Å away) moves about 0.15 Å outwards.", "At a charge of 0, HSE06 leaves a force of 1.2 eV/Å, net of any in the perfect cell, on an atom, so that state might gain up to some tenths of an eV by relaxing.", "Another form of this crystal is 1 meV per atom lower, so this one may be unstable to a distortion that this supercell can't hold."]}, "run_times": {"this_property": ["Our DFT code, r²SCAN single point (18 atoms, 36 k-points): 19 s on 4 vCPUs (Intel Xeon).", "Our DFT code, HSE06 single point with band energies (18 atoms, 3×3×3 k-mesh, bands at 2 k-points): 37 s on 16 vCPUs (AMD EPYC).", "Our DFT code, r²SCAN single point with band energies (18 atoms, 72 k-points, bands at 4 k-points): 32 s on 4 vCPUs (Intel Xeon).", "Our DFT code, r²SCAN DFPT Γ-point phonons, permittivity and Born charges with their ground state (18 atoms, 36 k-points, further k-points of its own for the field's response): 31 s on 16 vCPUs (AMD EPYC).", "pydefect, finite-size charge corrections, 7 runs: 2 to 3 s each on 4 vCPUs, summing to 15 s.", "Its runs, timed or not, include those on the perfect crystal, and the semilocal search for the defect's structures."]}}